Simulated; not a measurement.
{"formula": "LiGeCl3", "space_group": "R3m", "property": "relaxed structure and formation energy", "method": {"name": "r²SCAN+rVV10", "program": "dft"}, "notes": ["A learned potential took the relaxation's first steps, and DFT finished it. No distortion of lower symmetry was looked for, except any that an order of spins or orbitals brings, so the crystal may be unstable against one.", "The hull is built from a list of measured and predicted phases of these elements, in the same method. Most of those were relaxed by a learned potential and then loosely by DFT, which in a few left the potential's cell as it was.", "The formation energy is relative to bcc Li, diamond Ge and Cl₂ molecules.", "The gap of a halide in r²SCAN+rVV10 is typically 25 to 35% too narrow, by our tests."], "values": {"formation_energy_eV_per_atom": -1.395, "energy_above_hull_meV_per_atom": 32, "cohesive_energy_eV_per_atom": 3.32, "band_gap_eV": 4.54, "gap_is_direct": false, "least_direct_gap_eV": 4.62, "density_g_per_cm3": 2.45, "volume_Å3_per_atom": 25.25, "magnetic_order": "none", "dimensions_of_bonding": 3, "is_polar": true, "nearest_neighbours_Å": {"Ge–Cl": 2.36, "Li–Cl": 2.45}, "neighbours": {"Li": "6 Cl (3 at 2.45 and 3 at 2.60 Å) [LiCl₆ octahedron, angles 79 to 94°]", "Ge": "3 Cl at 2.36 Å [GeCl₃ trigonal pyramid]", "Cl": "1 Ge at 2.36 Å and 2 Li at 2.45 and 2.60 Å"}, "shortest_distances_of_other_pairs_Å": {"Li–Ge": 3.18}, "lowest_mixture_of_other_formulas": [{"formula": "GeCl4", "space_group": "P2_1/c", "share_of_atoms": 0.5, "formation_energy_eV_per_atom": -1.155, "structure_is_from": "the Materials Project"}, {"formula": "LiCl", "space_group": "Fm-3m", "share_of_atoms": 0.4, "formation_energy_eV_per_atom": -2.126, "structure_is_from": "the Materials Project"}, {"formula": "Ge", "share_of_atoms": 0.1}], "energy_above_that_mixture_meV_per_atom": 32}, "structure": {"cell": {"a": 6.869, "c": 9.271}, "sites": [["Li", "3a", 0, 0, 0], ["Ge", "3a", 0, 0, 0.3427], ["Cl", "9b", 0.1736, 0.8264, 0.858]], "relaxed_in": "r²SCAN+rVV10", "before_relaxation": {"source": "a calculated one from the Alexandria database", "space_group": "R3m", "cell": {"a": 7.033, "c": 9.707}, "sites": [["Li", "3a", 0, 0, 0], ["Ge", "3a", 0, 0, 0.3368], ["Cl", "9b", 0.1743, 0.8257, 0.8603]]}}, "notes_on_the_results": {"notes": ["Through its 6 Cl, Li shares a face with 1 Ge, and corners with 6 Li (Li–Cl–Li 170°) and 3 Ge. Through its 3 Cl, Ge shares a face with 1 Li, and corners with 3 Li.", "Another structure of this formula, one built by analogy in space group R3c, lies 9 meV per atom below the crystal. That structure has a formation energy of −1.404 eV per atom and 24.0 Å³ per atom, and is listed with 10 atoms in its primitive cell. On its own mesh of k-points, that structure's gap is 4.3 eV in r²SCAN+rVV10.", "The relaxed crystal is itself among the listed phases, one built by analogy.", "No moments survive from a start with parallel spins.", "The band gap is indirect, from a point near k = (0.29, 0.29, 0) to the zone-boundary point k = (0.5, 0, 0.5). The least direct gap lies at the zone-boundary point k = (0.5, 0, 0.5). Here k is in the reciprocal axes of the conventional cell."], "on_the_method": {"known_error": "On compounds with a large volume per atom in our tests, it missed measured formation enthalpies by 0.06 eV per atom and volumes by 1.7% on average. Its competing phases and elements may have used any of our builds. Put on one zero, their energies agreed within 0.13 meV per atom in nine of ten, but about one magnetic run in fifty ended in another state."}}, "run_times": {"relaxation_and_ground_state": ["The learned potential PET-MAD, first guess at the structure, which DFT may not use (5 atoms): 15 s on 4 vCPUs (AMD EPYC).", "r²SCAN+rVV10 single point, 2 runs (5 atoms): 12 s (80 k-points, spin-polarised) and 14 s (400 k-points) on 4 vCPUs (Intel Xeon).", "r²SCAN+rVV10 relaxation (5 atoms, 80 k-points, 7 steps): 18 s on 4 vCPUs (Intel Xeon).", "r²SCAN+rVV10 single point with band energies, 2 runs (5 atoms, 80 k-points): 7 s (bands at 34 k-points) and 9 s (bands at 69 k-points) on 4 vCPUs (Intel Xeon).", "Together these used 5.0 vCPU-minutes."]}}